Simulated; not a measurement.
{"material": "amorphous Sn₅₁Zn₄₉ oxide", "nominal_atomic_percent": {"O": 60.16, "Sn": 20.32, "Zn": 19.52}, "how_its_cells_were_made": "The learned potential PET-MAD-S 1.6 cooled 6 melts of about 98 atoms (starting temperature 3300 to 3700 K) at 73 to 82 K/ps, with its pressure corrected to DFT's, to 45% of their starting temperature, and then to 300 K in a few ps. VASP, in r²SCAN+rVV10 without spin, then relaxed each glass's atoms and volume at 0 K. Springs kept the hot anions from pairing. So fast a quench leaves more disorder than a real glass has, and the composition may really crystallise or unmix.", "cell": "Number 2 of 6. One cell's values scatter about the glass's.", "atoms_in_the_cell": {"O": 59, "Sn": 20, "Zn": 19}, "structure": {"method": "A learned potential's quench, last relaxed in r²SCAN+rVV10 by our DFT code.", "cubic_cell_side_angstrom": 10.655, "positions_angstrom": {"O": [[8.69, 3.18, 1.43], [3.75, 9.13, 4.81], [3.66, 8.49, 7.92], [4.4, 1.18, 4.39], [4.01, 5.06, 8.38], [5.68, 7.23, 6.96], [4.64, 3.83, 2.52], [8.84, 9.88, 8.6], [1.21, 8.62, 5.15], [9.14, 9.22, 4.73], [0.85, 3.07, 1.38], [2.06, 3.49, 3.68], [9.35, 2.35, 9.59], [1.02, 3.95, 6.48], [1.23, 9.57, 7.93], [6.62, 10.3, 6.66], [8.72, 0.04, 0.74], [8.3, 7.81, 6.89], [6.66, 0.5, 9.84], [2.59, 1.23, 2.13], [4.15, 6.64, 10.51], [4.19, 7.2, 2.77], [4.08, 1.33, 9.48], [2.05, 1.62, 7.64], [1.52, 6.54, 8.57], [6.61, 3.41, 10.06], [5.92, 8.74, 9.61], [5.18, 10.3, 2.32], [7.88, 0.59, 3.57], [0.01, 6.73, 6.49], [8.7, 6.15, 4.32], [6.88, 6.11, 9.4], [0.04, 0.31, 2.49], [1.11, 4.09, 9.5], [10.06, 8.15, 2.59], [7.46, 4.88, 6.72], [6.07, 2.71, 7.6], [0.46, 9.06, 0.14], [3.95, 3.43, 5.98], [9.36, 5.08, 9.02], [3.29, 9.72, 0.03], [6.15, 1.89, 1.42], [6.91, 5.44, 2.05], [5.7, 5.44, 4.87], [1.03, 6.3, 3.71], [1.4, 1.24, 5.01], [6.38, 8.28, 4.71], [6.83, 2.73, 4.49], [1.74, 6.47, 0.82], [9.66, 5.55, 1.18], [4.14, 0.18, 7.0], [9.89, 3.27, 4.05], [1.32, 0.75, 10.02], [8.89, 7.67, 10.32], [3.42, 3.72, 0.0], [7.4, 8.64, 1.68], [9.32, 1.07, 6.36], [2.31, 9.02, 2.46], [2.92, 6.62, 5.86]], "Sn": [[7.18, 6.63, 5.62], [7.66, 9.36, 10.27], [2.87, 3.29, 1.88], [10.59, 7.29, 0.87], [1.71, 7.83, 7.04], [3.15, 1.62, 5.9], [2.63, 7.59, 4.05], [2.59, 5.49, 9.88], [10.22, 7.47, 4.62], [1.57, 10.4, 1.12], [10.1, 3.88, 0.04], [2.92, 10.4, 8.71], [5.94, 3.77, 5.93], [7.84, 1.85, 0.15], [5.08, 9.02, 6.24], [6.03, 1.29, 3.28], [8.55, 9.83, 6.59], [8.91, 9.81, 2.64], [0.65, 2.06, 3.26], [5.18, 7.03, 8.86]], "Zn": [[7.57, 4.3, 8.6], [5.91, 0.85, 8.05], [5.2, 5.61, 3.06], [4.86, 3.28, 9.13], [4.94, 0.31, 0.38], [8.62, 6.86, 8.52], [6.08, 3.91, 1.18], [3.47, 10.42, 3.35], [7.58, 6.44, 0.6], [5.84, 8.5, 2.88], [2.9, 4.88, 6.69], [8.67, 4.7, 2.84], [0.8, 4.65, 4.69], [2.12, 2.43, 9.47], [8.61, 2.01, 4.85], [0.16, 5.14, 7.75], [0.35, 1.97, 6.66], [10.55, 10.28, 9.27], [3.32, 7.92, 1.03]]}}, "density": {"method": "The volume that VASP's r²SCAN+rVV10 gave after the learned potential's quench.", "known_error": "It was 4% from the measured density (root mean square) in 45 oxide glasses and dense films.", "g_per_cm3": 6.26}, "thermal_conductivity": {"method": "Calculated by the harmonic theory of Allen and Feldman, in r²SCAN+rVV10 without spin, by our plane-wave PAW DFT code. That relaxed the cell's atoms again at its volume, to 0.003 eV/Å, and found its force constants by perturbation theory, at 500 eV and Γ. They were interpolated to 4×4×4 wavevectors, with the long-ranged forces of the Born charges. A mode's diffusivity sums its couplings to the others by the heat flux, and we gave that sum's delta function a Gaussian's standard deviation of 1 meV, which is four spacings of the lower half of the modes. The modes have Bose–Einstein statistics, and the structure is frozen at every temperature. Anharmonicity, the long free paths of sound waves, any electrons' heat and a film's interfaces are left out.", "known_error": "It usually reads low, and it failed its check on films. For about 55 bulk oxide glasses at room temperature, it gave a median 0.8 of the measured value, and 0.65 to 1.1 for eight in ten. About a quarter of those were measured as diffusivities, which we multiplied by our own heat capacities. For 19 oxide and nitride films the median was 0.8 too, but that range was 0.5 to 1.6, and it predicted the changes between one laboratory's films no better than assuming none. In–Zn and In–Ga–Zn oxides read 0.45 to 0.75, and no oxide of Hf or Zr could be checked. Other temperatures are nearly unchecked, and the cold values can be much lower still, as Si₃N₄'s was at 100 K.", "at_300_k_w_per_m_k": 0.815, "along_x_y_and_z_at_300_k_w_per_m_k": [0.791, 0.832, 0.82], "by_temperature_w_per_m_k": {"100 K": 0.459, "150 K": 0.603, "200 K": 0.7, "250 K": 0.768, "300 K": 0.815, "400 K": 0.871, "500 K": 0.902, "600 K": 0.92}}, "dielectric_response": {"method": "Perturbation theory in r²SCAN+rVV10 by our DFT code, on a shifted 2×2×2 mesh, with the ions' part from the harmonic modes at Γ. One soft mode can dominate that part in a cell.", "known_error": "These weren't themselves checked against measurements. In 356 oxide cells both constants were a median 2% above those of a method in VASP, whose static constant erred by about 25% against measured oxides. That one was 1.6 to 1.8 times too high for five of nine films with much La or Zr, and only 0.4 to 0.6 of the four highest measured constants, those of Nb₂O₅, SrTa₂O₆, LaLuO₃ and a bismuth borate.", "electronic_dielectric_constant": 4.25, "static_dielectric_constant": 14.2, "mean_born_charges_e": {"O": -2.06, "Sn": 3.99, "Zn": 2.2}}, "run_times": ["r²SCAN+rVV10 relaxation, perturbation theory with a field and Allen–Feldman sums in our DFT code (98 atoms): 665 s on 16 vCPUs (AMD EPYC)."]}